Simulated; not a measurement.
{"formula": "Ag5IO6", "space_group": "R-3c", "property": "the band gap as a Kohn–Sham gap plus an explicit derivative discontinuity", "method": {"name": "the GLLB-SC potential, starting from the crystal as relaxed in r²SCAN", "program": "GPAW 26.7.0", "run_in": "GLLB-SC", "in_general": "Kuisma and colleagues' potential (2010) models exact exchange, and jumps when an electron is added. It runs self-consistently on the ground state's structure, in any antiferromagnetic order, without spin–orbit coupling. Against measured gaps (Tran and Blaha's list, 2017), at measured cells, ours err by 0.35 eV without bias for 29 common s–p semiconductors. They average 0.8 eV too high for 19 wide-gap insulators, and 0.9 too low for four copper(I) compounds. GPAW gives the levels and the discontinuity, and our own scripts find the band edges. Any check in JDFTx uses pseudopotentials from an atomic solver of our own, since it can't read GPAW's files."}, "values": {"band_gap_in_GLLB-SC_in_eV": 0.52, "excess_of_the_least_direct_gap_over_the_band_gap_in_GLLB-SC_in_eV": 0.06}, "structure": {"cell": {"a": 5.9, "c": 32.557}, "sites": [["Ag", "12c", 0, 0, 0.1486], ["Ag", "18e", 0.2962, 0, 0.25], ["I", "6b", 0, 0, 0], ["O", "36f", 0.051, 0.2873, 0.4666]], "relaxed_in": "r²SCAN", "starting_structure": "a measured one from the Crystallography Open Database"}, "notes_on_the_results": {"notes": ["Band gap in GLLB-SC, by GPAW, on the structure that r²SCAN gave: 0.52 eV, indirect, from a point near k = (0, 0.39, 0.24) to Γ. The least direct gap is 0.59 eV, at Γ. Here k is in the reciprocal axes of the conventional cell.", "The Kohn–Sham levels lie 0.35 eV apart, and the derivative discontinuity raises the empty ones by 0.17 eV.", "Band gap in r²SCAN itself, by our DFT code in the ground state: 0.31 eV, indirect, from the zone-boundary point k = (0, 0.5, 1) to Γ."]}, "run_times": {"this_calculation": ["GPAW, GLLB-SC ground state and band-edge search (24 atoms, 64 k-points): 27 min on 16 vCPUs (AMD EPYC)."]}}